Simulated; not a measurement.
{"formula": "LiGaSi2O6", "space_group": "P2_1/c", "property": "effective masses", "method": {"name": "r²SCAN without spin–orbit coupling or phonons, as the bare bands' conductivity masses, averaged over each edge's carriers at 300 K", "program": "The DFT code and BoltzTraP2 26.3.1", "known_error": "We have no test on bands as narrow as its holes', whose masses depend strongly on the functional, and whose real carriers often hop as small polarons, while in our tests the electrons' masses of 12 semiconductors were 8% off HSE06's."}, "notes": ["A carrier's mass is the harmonic mean over directions.", "The distance to the next band is the least at one k-point, among the states within 0.1 eV of the edge.", "Coordinates of k are in the reciprocal axes of the conventional cell.", "The remaining notes are on the crystal's structure and ground state.", "The gap in r²SCAN is typically 20 to 30% too narrow, by our tests."], "structure": {"cell": {"a": 9.166, "b": 8.599, "c": 5.234, "beta": 102.33}, "sites": [["Li", "4e", 0.2487, 0.0069, 0.0161], ["Ga", "4e", 0.2503, 0.6502, 0.0179], ["Si", "4e", 0.0482, 0.1594, 0.2732], ["Si", "4e", 0.4503, 0.1603, 0.6969], ["O", "4e", 0.1095, 0.2323, 0.0283], ["O", "4e", 0.1153, 0.5122, 0.8055], ["O", "4e", 0.1352, 0.668, 0.2963], ["O", "4e", 0.3657, 0.6668, 0.738], ["O", "4e", 0.3767, 0.5045, 0.2338], ["O", "4e", 0.3947, 0.2183, 0.3958]], "relaxed_in": "r²SCAN", "starting_structure": "a measured one from the Crystallography Open Database"}, "values": {"electron_mass_mₑ": 0.47, "electron_masses_by_direction_mₑ": {"at 3° from [101]": 0.44, "along b": 0.46, "at 23° from c": 0.51}, "electron_density_of_states_mass_mₑ": 0.46, "effective_density_of_conduction_states_at_300_K_per_cm3": 7.8e+18, "conduction_bottom_at": "Γ", "distance_to_the_next_conduction_band_eV": 1.76, "hole_mass_mₑ": 7.2, "hole_masses_by_direction_mₑ": {"along c": 3.4, "along b": 11, "normal to the bc plane": 29}, "hole_density_of_states_mass_mₑ": 12, "effective_density_of_valence_states_at_300_K_per_cm3": 1e+21, "valence_top_at": "zone-boundary point k = (0.5, 0, 0)", "distance_to_the_next_valence_band_eV": 0.0}, "ground_state": {"method": "r²SCAN", "program": "dft", "energy_above_hull_meV_per_atom": 12, "magnetic_order": "none"}, "notes_on_the_results": {"notes": ["The valence band comes within 0.02 eV of its top at Γ too."]}, "run_times": {"this_property": ["r²SCAN single point with band energies, 5 runs (40 atoms, 24 k-points): from 14 s (bands at 48 k-points) to 53 s (bands at 320 k-points) on 16 vCPUs (AMD EPYC), summing to 2.5 min.", "r²SCAN single point with band energies (40 atoms, 24 k-points, bands at 1 k-point): 19 s on 4 vCPUs (AMD EPYC).", "BoltzTraP2, band interpolation and Boltzmann transport (40 atoms, 10 bands, 538 irreducible k-points): 6 s on 4 vCPUs (AMD EPYC).", "Together these used 42 vCPU-minutes."]}}